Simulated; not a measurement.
{"material": "amorphous SiO₂/largely crystalline HfO₂ with an oxide layer of Ho, at 10.9×10¹⁴ cations/cm²", "family": "thinner and thicker dipole layers between amorphous silica and largely crystalline hafnia", "design": {"dopant": "Ho", "codopant": null, "share": 50, "cations": 12}, "added_cations_1e14_per_cm2": {"Ho": 10.88}, "method": "Learned potentials made this structure. NEP89 quenched the two films, and PET-MAD relaxed them, and then, with every mass set to 25 u, melted the middle of the stack at 5000 K, held it at 3200 K for 4.5 ps, cooled it to 1400 K in 9 ps and then to 100 K, and relaxed it. r²SCAN in our DFT code at 500 eV (PAW, Γ point, dipole correction) then relaxed it for up to 12 steps, towards 0.12 eV/Å. Atoms tagged 0 stayed where the potentials put them, and those tagged 2 moved as one body. The undoped stacks' and crystalline oxides' values were calculated beforehand in our DFT code, with the same PAW files. A threshold shift is the vacuum step of a blank, which is the same stack with a layer of HfO₂, less this stack's. The learned potential is poor for open 4f shells, so it melted Y in place of Ho, and only the DFT relaxation tells the two apart. There Ho is trivalent, with its 4f electrons held in the core, so their levels are left out of the gap. The blank's layer has as many cations as this one. What HSE06 adds to the blank is taken from a blank with eight. No cell was tested for whether bonds still join the silica to the hafnia.", "check_against_measurements": "At this dose the method failed its check. With La, Al and Y, mean shifts from the blank were 0.37 V off, where predicting no shift gives 0.29, though the three came out in the measured order. From the stack with no layer, which wasn't the check's zero, they were 0.20 V off. The measured values were interpolated or scaled from other doses, and the other elements and quantities are unchecked at this one. No measured shift was compared for Ho.", "limits": "There is no silicon channel, gate metal or fixed charge, and the layer was put at the interface by hand. The potentials have no explicit long-range electrostatics. PET-MAD's energies favour large dipoles more than r²SCAN's do, so it probably exaggerates differences between layers. The slab's free faces can set its gap. The melt's height is fixed by an assumed volume for each oxide, which the added thickness mostly repeats.", "note": "This is one small glass. Its step scatters from glass to glass by 0.6 to 1.2 V, depending on the layer, so only the mean of many is a prediction. A state's shares are as our DFT code divides it among the atoms, and another division would give other shares.", "caution": "Some of these results are doubtful; see the notes after them.", "zero_of_the_shifts": "The blank only adds HfO₂ to HfO₂, which should shift nothing, yet its vacuum step lies 0.41 ± 0.05 V from that of the stack with no layer, for an unknown cause. So the zero of these shifts is unsure by about that much, and those from the blank were mostly more negative than the measured ones.", "threshold_shift_of_all_cells_V": {"mean": -0.715, "standard_error": 0.075, "cells": 128, "mean_from_the_stack_with_no_layer": -0.305}, "r2SCAN": {"vacuum_step_hafnia_less_silica_eV": -0.812, "slab_gap_eV": 4.403, "highest_filled_state_shares": {"O": 0.95, "Si": 0.0, "Hf": 0.01, "Ho": 0.04}, "lowest_empty_state_shares": {"O": 0.4, "Si": 0.0, "Hf": 0.59, "Ho": 0.0}, "threshold_shift_V": -0.843, "largest_force_left_eV_per_angstrom": 0.113, "dopants": {"Ho": {"effective_coordination_number": 5.03, "oxygen_bond_angstrom": 2.222, "share_of_its_oxygens_on_Si": 0.41, "share_of_its_oxygens_on_Hf": 0.54}}, "Si_O_Si_bridges": 41, "oxygens_on_one_Si": 14, "O_O_bonds": 0}, "structure_from_the_learned_potentials": {"cell_angstrom": [10.5, 10.5, 30.0], "elements": "O Si O O Si O O O O O O O Si Si O O Si Si O O Si O O O O O O Si Si O Si Si O Si Si Si O Si O O O Si Si O O O O O Si Si O O Si Si O O O O O O Si O O O O Si O O O O Si O O O O Hf O O Hf O O O O O O O Hf O O O O O O Hf O O O O Hf O O O Hf Hf O O Hf Hf O O O O O O O O Hf O Hf O Hf Hf O Hf O Hf O Hf O Hf Hf O Hf O O Hf O Hf Hf O O Hf O Hf Ho O O Ho Ho Ho Ho O O O O Ho O O O O Ho Ho O O Ho O Ho O Ho O O Ho O O", "tags": "111010100010011100000100100111111011000101011111000100100001010010110010122222112211112221212122112212111122211111121222122221212111212122211211111111111111111111111111111111", "positions_angstrom": [[4.158, 4.36, 10.221], [4.249, 9.491, 16.687], [1.628, 4.416, 11.111], [10.174, 3.996, 5.006], [3.042, 2.143, 13.737], [6.128, 1.006, 5.484], [5.149, 2.069, 9.401], [4.032, 7.667, 8.108], [0.287, 7.834, 7.322], [8.171, 8.088, 7.672], [3.509, 3.08, 12.413], [9.475, 1.37, 5.398], [5.433, 10.312, 6.378], [3.89, 3.274, 9.002], [10.01, 8.6, 9.65], [8.182, 0.791, 12.528], [9.619, 8.668, 8.072], [2.504, 10.096, 6.64], [2.319, 4.42, 5.385], [2.261, 8.677, 5.838], [0.765, 8.012, 5.778], [7.101, 7.002, 9.832], [1.303, 0.606, 6.267], [10.314, 9.224, 5.167], [7.004, 9.278, 11.177], [5.412, 8.695, 6.061], [7.575, 3.194, 5.308], [3.171, 4.439, 11.501], [2.435, 7.265, 11.724], [2.692, 2.306, 9.356], [7.362, 7.722, 11.279], [7.123, 0.373, 11.371], [10.109, 4.023, 9.596], [4.936, 7.294, 6.803], [1.694, 9.72, 13.141], [0.299, 3.492, 10.976], [6.409, 2.52, 7.61], [6.594, 1.3, 8.672], [6.242, 6.45, 7.25], [9.449, 2.578, 14.906], [8.523, 5.543, 8.23], [10.35, 8.258, 11.201], [10.264, 0.127, 6.051], [7.575, 0.994, 9.886], [0.628, 1.946, 11.234], [0.819, 7.035, 11.678], [6.707, 6.938, 12.526], [4.342, 9.678, 10.058], [9.132, 2.937, 5.715], [0.816, 5.0, 5.638], [6.099, 10.469, 7.861], [2.649, 7.797, 10.214], [6.217, 2.586, 5.985], [9.75, 4.507, 8.104], [3.302, 5.952, 12.154], [9.269, 3.171, 7.319], [0.504, 5.069, 7.236], [4.152, 6.164, 5.927], [0.719, 6.55, 5.074], [4.326, 2.04, 14.705], [3.755, 4.588, 6.158], [7.14, 1.19, 16.052], [2.544, 9.824, 8.232], [3.454, 4.271, 7.721], [8.943, 7.656, 11.753], [7.463, 6.754, 8.243], [2.656, 0.614, 12.955], [1.636, 2.674, 14.266], [3.888, 0.28, 6.238], [4.923, 3.544, 5.659], [3.431, 8.755, 9.15], [9.679, 10.195, 7.514], [1.2, 0.556, 21.114], [2.541, 2.41, 22.974], [10.316, 2.401, 23.168], [3.945, 7.651, 23.464], [2.574, 0.652, 24.925], [7.825, 0.653, 24.925], [8.711, 2.417, 16.73], [6.393, 7.685, 21.073], [10.309, 5.898, 23.173], [7.819, 4.152, 24.939], [3.38, 4.212, 21.167], [6.829, 3.73, 13.466], [4.368, 4.219, 17.595], [3.652, 2.262, 19.387], [9.192, 4.148, 23.464], [2.569, 4.15, 24.934], [0.135, 0.646, 24.983], [0.946, 9.307, 19.054], [2.533, 5.895, 22.977], [9.96, 4.082, 17.138], [7.783, 5.896, 22.978], [7.47, 5.906, 20.826], [7.792, 2.412, 22.978], [10.316, 9.396, 23.165], [8.878, 0.679, 21.302], [3.72, 7.634, 21.305], [1.283, 2.4, 24.556], [7.822, 7.649, 24.929], [0.836, 5.826, 19.633], [5.381, 7.656, 24.994], [4.96, 7.729, 19.58], [4.913, 0.612, 19.615], [0.914, 2.636, 19.669], [2.074, 5.679, 16.068], [3.945, 4.152, 23.463], [6.534, 2.404, 24.561], [5.062, 9.4, 23.172], [8.866, 4.14, 21.266], [6.266, 9.382, 19.172], [8.669, 6.05, 19.178], [6.0, 5.905, 19.295], [6.401, 0.665, 20.996], [3.521, 6.145, 19.184], [0.131, 7.649, 24.989], [3.754, 6.004, 16.918], [5.385, 0.652, 24.986], [9.197, 7.647, 23.461], [5.378, 4.152, 24.992], [7.576, 9.389, 20.866], [3.951, 0.654, 23.46], [2.57, 7.649, 24.931], [6.529, 5.901, 24.564], [5.066, 2.405, 23.171], [7.522, 2.403, 20.77], [5.059, 5.904, 23.178], [2.25, 9.405, 20.842], [2.54, 9.399, 22.976], [2.354, 6.116, 20.856], [10.18, 7.63, 19.507], [6.317, 4.1, 21.038], [1.282, 9.396, 24.556], [5.712, 0.946, 11.918], [7.792, 9.399, 22.976], [2.368, 2.219, 20.894], [0.128, 4.148, 24.99], [9.202, 0.648, 23.458], [6.532, 9.401, 24.558], [3.722, 0.628, 21.358], [4.902, 0.313, 17.489], [1.278, 5.896, 24.56], [8.679, 2.323, 19.055], [4.834, 4.152, 19.592], [3.675, 1.028, 10.806], [5.13, 9.451, 15.319], [2.691, 8.443, 12.869], [10.182, 0.67, 19.503], [7.492, 9.732, 17.27], [10.016, 4.18, 19.334], [10.216, 1.543, 13.166], [9.261, 5.651, 14.837], [7.484, 7.906, 16.121], [6.048, 2.428, 19.089], [5.003, 6.039, 15.443], [5.951, 7.634, 14.587], [0.744, 9.977, 14.398], [10.076, 7.536, 17.438], [8.926, 7.62, 21.285], [9.575, 0.417, 17.183], [8.248, 5.123, 13.036], [8.4, 5.988, 16.837], [4.555, 7.992, 17.441], [1.138, 7.756, 21.108], [5.422, 2.504, 16.819], [2.681, 9.594, 16.49], [6.521, 1.784, 13.855], [7.262, 3.796, 16.774], [0.521, 4.414, 15.265], [8.792, 9.296, 19.269], [9.818, 3.824, 12.257], [0.614, 9.317, 16.681], [3.707, 9.429, 19.48], [0.554, 9.598, 11.89]]}, "structure_after_r2SCAN": {"cell_angstrom": [10.5, 10.5, 30.0], "elements": "O Si O O Si O O O O O O O Si Si O O Si Si O O Si O O O O O O Si Si O Si Si O Si Si Si O Si O O O Si Si O O O O O Si Si O O Si Si O O O O O O Si O O O O Si O O O O Si O O O O Hf O O Hf O O O O O O O Hf O O O O O O Hf O O O O Hf O O O Hf Hf O O Hf Hf O O O O O O O O Hf O Hf O Hf Hf O Hf O Hf O Hf O Hf Hf O Hf O O Hf O Hf Hf O O Hf O Hf Ho O O Ho Ho Ho Ho O O O O Ho O O O O Ho Ho O O Ho O Ho O Ho O O Ho O O", "tags": "111010100010011100000100100111111011000101011111000100100001010010110010122222112211112221212122112212111122211111121222122221212111212122211211111111111111111111111111111111", "positions_angstrom": [[4.152, 4.332, 10.206], [3.616, 9.266, 16.352], [1.58, 4.453, 10.894], [10.174, 3.996, 5.006], [2.767, 2.122, 13.594], [6.128, 1.006, 5.484], [5.108, 2.026, 9.356], [4.032, 7.667, 8.108], [0.287, 7.834, 7.322], [8.171, 8.088, 7.672], [3.254, 3.062, 12.306], [9.475, 1.37, 5.398], [5.433, 10.312, 6.378], [3.863, 3.248, 8.993], [9.924, 8.552, 9.633], [8.05, 0.763, 12.501], [9.619, 8.668, 8.072], [2.504, 10.096, 6.64], [2.319, 4.42, 5.385], [2.261, 8.677, 5.838], [0.765, 8.012, 5.778], [7.045, 6.993, 9.799], [1.303, 0.606, 6.267], [10.314, 9.224, 5.167], [6.897, 9.373, 10.952], [5.412, 8.695, 6.061], [7.575, 3.194, 5.308], [3.083, 4.443, 11.411], [2.267, 7.226, 11.652], [2.669, 2.275, 9.352], [7.196, 7.836, 11.183], [7.023, 0.432, 11.323], [9.964, 4.082, 9.641], [4.936, 7.294, 6.803], [1.529, 9.695, 13.042], [0.204, 3.599, 11.015], [6.409, 2.52, 7.61], [6.594, 1.3, 8.672], [6.242, 6.45, 7.25], [8.876, 2.372, 14.566], [8.523, 5.543, 8.23], [10.209, 8.237, 11.176], [10.264, 0.127, 6.051], [7.575, 1.09, 9.89], [0.371, 2.03, 11.224], [0.649, 6.996, 11.641], [6.443, 7.073, 12.362], [4.247, 9.595, 10.127], [9.132, 2.937, 5.715], [0.816, 5.0, 5.638], [6.099, 10.469, 7.861], [2.497, 7.748, 10.142], [6.217, 2.586, 5.985], [9.75, 4.507, 8.104], [3.185, 5.953, 12.089], [9.269, 3.171, 7.319], [0.504, 5.069, 7.236], [4.152, 6.164, 5.927], [0.719, 6.55, 5.074], [4.105, 2.019, 14.464], [3.755, 4.588, 6.158], [6.616, 0.945, 15.823], [2.544, 9.824, 8.232], [3.454, 4.271, 7.721], [8.764, 7.73, 11.733], [7.463, 6.754, 8.243], [2.452, 0.587, 12.822], [1.341, 2.559, 14.172], [3.888, 0.28, 6.238], [4.923, 3.544, 5.659], [3.366, 8.714, 9.151], [9.679, 10.195, 7.514], [0.442, 0.364, 20.707], [1.725, 2.22, 22.564], [9.499, 2.211, 22.759], [3.129, 7.461, 23.054], [1.757, 0.463, 24.515], [7.009, 0.463, 24.516], [8.169, 2.193, 16.431], [5.635, 7.487, 20.691], [9.493, 5.708, 22.764], [7.003, 3.962, 24.53], [2.597, 4.014, 20.773], [6.675, 3.888, 12.77], [3.741, 3.992, 17.197], [2.92, 2.072, 18.986], [8.376, 3.958, 23.055], [1.753, 3.96, 24.525], [-0.682, 0.456, 24.574], [0.222, 9.123, 18.668], [1.716, 5.706, 22.567], [9.31, 3.937, 16.763], [6.966, 5.706, 22.569], [6.711, 5.71, 20.413], [6.976, 2.222, 22.569], [9.5, 9.206, 22.756], [8.11, 0.498, 20.886], [2.942, 7.442, 20.901], [0.467, 2.211, 24.147], [7.006, 7.459, 24.52], [0.084, 5.622, 19.249], [4.564, 7.466, 24.584], [4.224, 7.526, 19.204], [4.172, 0.412, 19.239], [0.152, 2.443, 19.271], [1.464, 5.536, 15.66], [3.129, 3.962, 23.054], [5.718, 2.214, 24.152], [4.246, 9.21, 22.763], [8.093, 3.947, 20.848], [5.545, 9.18, 18.795], [7.932, 5.85, 18.763], [5.27, 5.704, 18.897], [5.639, 0.468, 20.624], [2.796, 5.914, 18.791], [-0.686, 7.459, 24.579], [3.146, 5.784, 16.524], [4.569, 0.462, 24.577], [8.381, 7.457, 23.052], [4.562, 3.962, 24.583], [6.824, 9.198, 20.46], [3.135, 0.464, 23.051], [1.754, 7.459, 24.522], [5.713, 5.711, 24.155], [4.25, 2.215, 22.762], [6.761, 2.214, 20.375], [4.242, 5.714, 22.768], [1.497, 9.212, 20.428], [1.723, 9.209, 22.566], [1.601, 5.92, 20.448], [9.433, 7.43, 19.125], [5.541, 3.915, 20.658], [0.466, 9.206, 24.147], [5.627, 1.028, 11.865], [6.975, 9.209, 22.567], [1.612, 2.03, 20.479], [-0.688, 3.958, 24.581], [8.386, 0.458, 23.049], [5.716, 9.211, 24.149], [2.944, 0.433, 20.949], [4.243, 0.106, 17.132], [0.462, 5.706, 24.151], [7.959, 2.144, 18.638], [4.071, 3.96, 19.208], [3.663, 1.0, 10.776], [4.484, 9.234, 14.993], [2.508, 8.397, 12.812], [9.447, 0.481, 19.13], [6.834, 9.516, 16.921], [9.276, 3.999, 18.945], [10.068, 1.366, 13.084], [8.743, 5.597, 14.525], [6.81, 7.701, 15.793], [5.341, 2.238, 18.749], [4.393, 5.82, 15.065], [5.323, 7.454, 14.257], [0.448, 9.986, 14.188], [9.381, 7.352, 17.066], [8.156, 7.426, 20.872], [9.028, 0.235, 16.838], [8.078, 5.314, 12.575], [7.778, 5.823, 16.427], [3.925, 7.762, 17.085], [0.375, 7.566, 20.698], [4.868, 2.257, 16.51], [2.048, 9.338, 16.2], [6.507, 2.104, 13.693], [6.653, 3.518, 16.135], [-0.066, 4.286, 14.865], [8.072, 9.123, 18.869], [9.909, 4.101, 12.37], [-0.012, 9.116, 16.399], [2.98, 9.228, 19.082], [0.447, 9.585, 11.753]]}, "notes_on_the_results": {"known_limit": "Where our DFT code holds a lanthanide's 4f shell in the core, it uses pslibrary's PAW files with an added f projector. That projector was set by agreement with VASP, so a repeat in VASP isn't wholly independent. "}, "run_times": ["melt and quench of 2 cells with the learned potential PET-MAD, 64 runs (174 atoms): 2,765 to 5,926 s each on 4 vCPUs (AMD EPYC, Intel Xeon).", "r²SCAN relaxation in our DFT code, 128 runs (174 atoms): 174 to 1,104 s each on 16 vCPUs (AMD EPYC, Intel Xeon).", "HSE06 single point in our DFT code, 4 runs (174 atoms): 585 to 1,023 s each on 16 vCPUs (AMD EPYC, Intel Xeon)."]}